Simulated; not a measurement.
{"formula": "ZrSiO4", "space_group": "I4_1/amd", "property": "a dopant's or impurity's charge states, levels and formation energy", "of": {"defect": "Gd on Zr's site"}, "series": ["Guests on Zr's site in ZrSiO4 (I4_1/amd)", "Gd on Zr's site in different crystals"], "results": {"r²SCAN": {"method": {"name": "r²SCAN supercell at one k-point, searched from several starting structures in PBEsol, corrected for its size, and set against HSE06's band edges, with the energies of the states that are stable or nearly so from a larger supercell of 252 atoms, with the 4f electrons of Gd held in the core, as many as Gd³⁺ has", "program": "VASP 6.6.1 for the supercells and the alignment of the band edges, and our DFT code for the host's permittivities, gap in HSE06 and competing phases, with our own scripts for the search, the relaxations and the size correction", "known_error": "As it's run here, 23 levels of single acceptors were 0.20 eV from measured ones on average, or 48% of their mean depth, and mostly too deep. It gave no value for 1 more, which may be the harder ones. The tests of the method as it's run here weren't blind: the calculation, and our rules for which values count, were refined after results on those cases had been seen, though nothing was fitted to them. With earlier builds and no larger supercell, a blind test missed our pass mark on 15 acceptors, whose depths were 0.20 eV from measured ones on average (75% of the mean depth), and mostly too large. Any level at which the 4f shell of Gd gains or loses an electron is missing, and so is any charge that needs one. Localised holes have come out as much as 0.8 eV too deep, which for Zn in Ga₂O₃ was 108% of the measured depth. Formation energies were checked only for 8 interstitial 3d metals in Si, and were 0.43 eV (16%) from measured ones on average, and mostly too low.", "formation_energies": "They are VASP's, all raised by 0.27 eV, which is our DFT code's difference from it on single points at a charge of −1, each with its own elements. That is because VASP's PAW files here are lighter."}, "values": {"host_band_gap_in_HSE06_eV": 6.45, "stable_charges": [0, -1], "further_charges_may_be_stable": true, "transition_levels": [{"charges": "0/-1", "rests_on": "the carrier's orbital in the distorted cell without it, which avoids self-interaction", "above_valence_band_eV": 0.8, "below_conduction_band_eV": 5.65, "kind": "hole localised at the defect"}], "formation_energy_with_fermi_level_at_valence_band_top_eV": {"+1": 2.56, "0": 2.32, "-1": 3.12}, "formation_energy_with_fermi_level_in_mid_gap_eV": -0.1, "growth_for_these_energies": {"favours_the_defect": "most", "chemical_potentials_from_elements_at_0_K_eV": {"Gd": -8.32, "Zr": -9.29}, "in_equilibrium_with": ["O₂ gas at 1000 K and 1 bar", "solid Gd₂Si₂O₇ from the Materials Project"]}, "unpaired_electrons_outside_4f_shells": {"0": 1, "-1": 0}, "capture_of_a_carrier": {"charge_before": 0, "captures": "electron", "zero_phonon_line_eV": 5.65, "relaxation_energy_eV": 1.02, "mean_phonon_energy_meV": 75, "huang_rhys_factor": 13.7, "classical_barrier_to_nonradiative_capture_eV": 5.22, "emission_peak_if_radiative_eV": 4.62, "emission_width_at_300_K_eV": 0.69}}, "bader_charges": {"method": "Bader's partition of r²SCAN's density in our DFT code, on VASP's structures and spins, in units of e. They are usually much smaller than formal charges.", "by_the_cell's_charge": {"−1": {"guest": 2.27, "atom_that_it_replaces": 2.77, "nearest_neighbours": [{"element": "O", "count": 8, "mean_charge": -1.54, "in_the_perfect_crystal": -1.52}]}}}, "second_code": {"method": "Our DFT code repeated the stable states in r²SCAN as single points on VASP's structures and spins, with its own PAW files and its own energies of the elements. It then searched each for a lower electronic state, with the spin free and the atoms held. The structures, the band edges, any change in a larger supercell and any hydrogen-like estimate are taken from the first calculation, so those aren't checked. For a localised carrier only the closed shell at its structure was repeated, since its energy is taken from that.", "levels_above_valence_band": {"(0/−1)": {"VASP_eV": 0.8, "dft_eV": 0.8, "difference_as_percent_of_the_gap": 0.0}}, "formation_energy_from_the_elements_in_mid_gap": {"VASP_eV": 0.59, "dft_eV": 0.86, "difference_as_percent": 46.6}, "search_by_charge": {"−1": "It found no state more than 0.05 eV lower."}}}, "HSE06": {"method": {"name": "HSE06 supercell at one k-point, with the atoms relaxed from where r²SCAN left them after a search in PBEsol, and corrected for its size, with r²SCAN's changes of energy in a larger supercell of 252 atoms, with the 4f electrons of Gd held in the core, as many as Gd³⁺ has", "program": "Our DFT code, after the semilocal runs in VASP 6.6.1, with our own scripts for the search, the relaxations and the size correction", "known_error": "As it's run here, 22 levels of single acceptors were 0.12 eV from measured ones on average, or 29% of their mean depth. It gave no value for 2 more, which may be the harder ones. The tests of the method as it's run here weren't blind: the calculation, and our rules for which values count, were refined after results on those cases had been seen, though nothing was fitted to them. Any level at which the 4f shell of Gd gains or loses an electron is missing, and so is any charge that needs one. It usually binds a localised hole less deeply than the study in r²SCAN does."}, "values": {"host_band_gap_eV": 6.46, "stable_charges": [1, -1], "further_charges_may_be_stable": true, "transition_levels": [{"charges": "+1/-1", "above_valence_band_eV": 0.38, "below_conduction_band_eV": 6.07}]}}, "DD-RSH-CAM": {"method": {"name": "DD-RSH-CAM supercell at one k-point, with the atoms relaxed from where r²SCAN left them after a search in PBEsol, and corrected for its size, with r²SCAN's changes of energy in a larger supercell of 252 atoms, with the 4f electrons of Gd held in the core, as many as Gd³⁺ has", "program": "Our DFT code, after the semilocal runs in VASP 6.6.1, with our own scripts for the search, the relaxations and the size correction", "known_error": "As it's run here, 20 levels of single acceptors were 0.53 eV from measured ones on average, or 122% of their mean depth, and mostly too deep. We count that as a miss. It gave no value for 4 more, which may be the harder ones. The tests of the method as it's run here weren't blind: the calculation, and our rules for which values count, were refined after results on those cases had been seen, though nothing was fitted to them. Any level at which the 4f shell of Gd gains or loses an electron is missing, and so is any charge that needs one. Localised holes have come out over 1 eV too deep, which for Li in MgO is over 150% of the measured depth."}, "values": {"host_band_gap_eV": 8.0, "stable_charges": [1, 0, -1], "further_charges_may_be_stable": true, "transition_levels": [{"charges": "+1/0", "above_valence_band_eV": 1.34, "below_conduction_band_eV": 6.66}, {"charges": "0/-1", "above_valence_band_eV": 1.42, "below_conduction_band_eV": 6.58}], "capture_of_a_carrier": {"charge_before": 0, "captures": "electron", "zero_phonon_line_eV": 6.58, "relaxation_energy_eV": 1.49, "mean_phonon_energy_meV": 77, "huang_rhys_factor": 19.5, "classical_barrier_to_nonradiative_capture_eV": 4.34, "emission_peak_if_radiative_eV": 5.09, "emission_width_at_300_K_eV": 0.84}}}}, "formation_energy_from_the_elements_in_mid_gap": {"about": "The guest comes from its element at 0 K, and any atom that it replaces returns to its own, so no compound limits their chemical potentials. The Fermi level is in the middle of HSE06's gap, and each method has its own lowest charge there. The elements have r²SCAN's structures and magnetic orders in each method, but for weak moments and moves worth under 0.05 eV, and any change that r²SCAN found in a larger supercell is added in each. Unless it's noted otherwise, the r²SCAN and rev-vdW-DF2 values are VASP's, shifted by our DFT code's difference from it on single points in r²SCAN. The HSE06 value comes from the same code and supercells as its levels, with no dispersion forces. The rev-vdW-DF2 value comes from single points in VASP on r²SCAN's structures and spins, at each charge within 0.5 eV of the lowest in r²SCAN. HSE06's and rev-vdW-DF2's formation energies haven't been checked against measurements. HSE06's value rests on elemental Zr, and a hybrid is poorly suited to a metal with partly filled d bands. The shift of VASP's values is 0.27 eV upwards. The 4f electrons of Gd are held in the core, in the metal too, which may move all these values alike by some tenths of an eV.", "r²SCAN": {"program": "VASP, shifted towards our DFT code", "charge": -1, "energy_eV": 0.86}, "HSE06": {"program": "our DFT code", "charge": -1, "energy_eV": 0.82, "by_charge_with_fermi_level_at_valence_band_top_eV": {"+1": 3.28, "−1": 4.05}}, "rev-vdW-DF2": {"program": "VASP, shifted towards our DFT code", "charge": -1, "energy_eV": 0.88}, "agreement": {"on_the_sign": "they agree", "spread_eV": 0.06, "spread_as_percent_of_the_mean_size": 7}}, "explaining_quantities": {"about": "These are for the first supercell, and the charges that came out stable, except those whose energy is only an estimate. Each functional relaxes from the last one's structure, and stops once it's predicted to gain under 8 meV more (16 in r²SCAN, after its first step), so distances may be a few hundredths of an Å off its own minimum, or still the last one's. One k-point can split bonds that should be equal, by as much as 6% for a soft centre in a narrow gap, and so a splitting of that size doesn't show a real distortion. A guest's move off its site may be false too. Orbitals are Kohn–Sham ones at the supercell's one k-point, which misses the band edges, and count from that functional's own valence-band top with no correction for the cell's charge, so they aren't transition levels. The nearest atoms needn't all be bonded.", "host_band_edges_on_r²SCAN's_structure_with_the_mean_potentials_aligned": {"r²SCAN": {"valence_band_top_eV": 0.0, "conduction_band_bottom_eV": 5.23}, "HSE06": {"valence_band_top_eV": -0.82, "conduction_band_bottom_eV": 5.63}}, "host_static_permittivity_in_r²SCAN_principal_values": [11.9, 12.6, 12.6], "r²SCAN": {"moments_and_shares": "within VASP's atomic spheres", "nearest_atoms_of_the_replaced_atom_Å": {"O": [2.13, 2.13, 2.13, 2.13, 2.28, 2.28, 2.28, 2.28]}, "by_charge": {"0": {"nearest_atoms_Å": {"O": [2.18, 2.23, 2.23, 2.33, 2.35, 2.39, 2.39, 2.41]}, "guest_off_its_site_Å": 0.09, "largest_move_of_a_host_atom_Å": 0.18, "percent_of_the_trapped_carrier_on_the_guest": 1}, "-1": {"no_atom_moved_in_this_functional": true, "nearest_atoms_Å": {"O": [2.23, 2.23, 2.24, 2.23, 2.39, 2.39, 2.39, 2.39]}, "guest_off_its_site_Å": 0.0, "largest_move_of_a_host_atom_Å": 0.12, "the_cell's_moment_μB": 0, "highest_filled_orbital": {"eV": 0.01, "percent_on_the_guest": 0}, "lowest_empty_orbital": {"eV": 5.25, "percent_on_the_guest": 0}}}}, "HSE06": {"moments_and_shares": "Hirshfeld's and Voronoi's, in our DFT code", "nearest_atoms_of_the_replaced_atom_Å": {"O": [2.14, 2.14, 2.14, 2.14, 2.27, 2.27, 2.27, 2.27]}, "by_charge": {"+1": {"nearest_atoms_Å": {"O": [2.19, 2.28, 2.29, 2.29, 2.37, 2.42, 2.49]}, "guest_off_its_site_Å": 0.21, "largest_move_of_a_host_atom_Å": 0.92, "the_cell's_moment_μB": 0, "highest_filled_orbital": {"eV": -0.03, "percent_on_the_guest": 0}, "lowest_empty_orbital": {"eV": 5.06, "percent_on_the_guest": 0}}, "-1": {"nearest_atoms_Å": {"O": [2.25, 2.25, 2.25, 2.26, 2.4, 2.4, 2.4, 2.4]}, "guest_off_its_site_Å": 0.0, "largest_move_of_a_host_atom_Å": 0.13, "the_cell's_moment_μB": 0, "highest_filled_orbital": {"eV": 0.0, "percent_on_the_guest": 0}, "lowest_empty_orbital": {"eV": 6.46, "percent_on_the_guest": 0}}}}, "DD-RSH-CAM": {"moments_and_shares": "Hirshfeld's and Voronoi's, in our DFT code", "nearest_atoms_of_the_replaced_atom_Å": {"O": [2.14, 2.14, 2.14, 2.14, 2.27, 2.27, 2.27, 2.27]}, "by_charge": {"+1": {"nearest_atoms_Å": {"O": [2.17, 2.2, 2.28, 2.3, 2.32, 2.38, 2.43, 2.5]}, "guest_off_its_site_Å": 0.22, "largest_move_of_a_host_atom_Å": 0.95, "the_cell's_moment_μB": 0, "highest_filled_orbital": {"eV": -0.03, "percent_on_the_guest": 0}, "lowest_empty_orbital": {"eV": 7.08, "percent_on_the_guest": 1}}, "0": {"nearest_atoms_Å": {"O": [2.19, 2.26, 2.26, 2.35, 2.38, 2.4, 2.4, 2.43]}, "guest_off_its_site_Å": 0.12, "largest_move_of_a_host_atom_Å": 0.23, "the_cell's_moment_μB": 1, "moment_on_the_guest_μB": 0.01, "highest_filled_orbital": {"eV": -0.03, "percent_on_the_guest": 0}, "lowest_empty_orbital": {"eV": 3.31, "percent_on_the_guest": 1}}, "-1": {"nearest_atoms_Å": {"O": [2.27, 2.27, 2.27, 2.27, 2.4, 2.4, 2.4, 2.4]}, "guest_off_its_site_Å": 0.0, "largest_move_of_a_host_atom_Å": 0.14, "the_cell's_moment_μB": 0, "highest_filled_orbital": {"eV": 0.0, "percent_on_the_guest": 0}, "lowest_empty_orbital": {"eV": 7.98, "percent_on_the_guest": 0}}}}}, "structure": {"host": {"relaxed_in": "r²SCAN", "relaxed_by": "our DFT code", "origin_choice": 2, "cell": {"a": 6.623, "c": 5.988}, "sites": [["Zr", "4a", 0, 0.75, 0.125], ["Si", "4b", 0, 0.25, 0.375], ["O", "16h", 0, 0.066, 0.1958]], "starting_structure": "a measured one from the Crystallography Open Database"}, "defect_in_r²SCAN": {"supercell_vectors_Å": [[6.623, -6.623, 5.988], [6.623, 6.623, 5.988], [-6.623, -6.623, 5.988]], "the_16_nearest_atoms_from_the_guest_by_charge_Å": {"0": [["O", 0.0, -2.14, 0.41], ["O", -2.19, 0.12, -0.4], ["O", 2.2, 0.12, -0.4], ["O", 0.0, 2.28, 0.5], ["O", 0.0, -1.18, -2.03], ["O", 1.26, 0.09, 2.02], ["O", -1.26, 0.09, 2.02], ["O", 0.0, 1.36, -1.99], ["Si", 0.0, 0.1, -3.01], ["Si", 0.0, 0.09, 3.03], ["Zr", 0.0, -3.22, -1.5], ["Si", 0.0, -3.3, 1.52], ["Zr", 3.31, 0.09, 1.5], ["Zr", -3.31, 0.09, 1.5], ["Si", -3.36, 0.09, -1.5], ["Si", 3.36, 0.09, -1.5]], "-1": [["O", 0.0, 2.2, 0.4], ["O", 2.2, 0.0, -0.4], ["O", 0.0, -2.2, 0.4], ["O", -2.2, 0.0, -0.4], ["O", 0.0, 1.27, -2.03], ["O", 1.27, 0.0, 2.03], ["O", -1.27, 0.0, 2.03], ["O", 0.0, -1.27, -2.03], ["Si", 0.0, 0.0, 3.02], ["Si", 0.0, 0.0, -3.02], ["Zr", 0.0, 3.3, -1.49], ["Zr", 3.3, 0.0, 1.49], ["Zr", -3.3, 0.0, 1.49], ["Zr", 0.0, -3.31, -1.49], ["Si", 0.0, 3.36, 1.5], ["Si", 3.36, 0.0, -1.51]]}}}, "notes": {"on all the methods": ["Charges from +1 to −1 were calculated, in a supercell of 96 atoms whose images lie 11.1 Å apart. There, at one mean-value k-point, away from Γ, VASP relaxed 28 defect structures with PBEsol, and then, with r²SCAN, the best at each charge that the defect held. A relaxation stops, often at its first step in the second functional, once it is predicted to gain under 4 meV more in the first or 8 meV in the second (16 after its first step), and that gain is counted. One that runs out of steps may have up to 50 meV left. The size correction (after Kumagai and Oba) uses a static permittivity of 11.9 to 12.6 by axis. Of the structures in PBEsol, 16 began from random distortions, at charges of +1 and −1, and twelve of these came to no usable end. Where PBEsol left other forms near the best there, the lowest few were relaxed in r²SCAN too. That stage found no clearly lower state that is counted.", "The 4f electrons of Gd are held in the core, so any band edge, level or trapping that they would bring is left out.", "Only the nearest neighbours are listed, so longer bonds may be left out.", "Every value leaves out spin–orbit coupling, which in r²SCAN hardly changes the host's gap.", "The host was relaxed with its symmetry kept. On a coarser k-mesh that both codes took, VASP's gap with the supercell's PAW files differs from our DFT code's in HSE06 by +0.007 eV (+0.1%), and in DD-RSH-CAM by +0.024 eV (+0.3%).", "DD-RSH-CAM's share of exact exchange comes from the electronic permittivity in r²SCAN, and wasn't made self-consistent. Fitted to the screening in the random-phase approximation on r²SCAN's bands, its inverse range is 1.47 Å⁻¹.", "The search can still miss a lower structure. In 91 settled defects of a random sample, twelve further random starting structures at each charge that they held lowered the least energy at some Fermi level by over 0.1 eV in 11, in r²SCAN's first supercell. The median of those falls was 0.4 eV (17% of the gap), and the largest 1.9 eV. Counting unstable charges too, 27 of 424 states fell by over 0.1 eV. This record's values include no such further random structures.", "To scale any error here, 0.1 eV is 1.6% of this crystal's gap in HSE06. The tests and other runs of ours that the methods' notes cite mostly used earlier builds of the programs."], "on r²SCAN": ["Aligned by the mean electrostatic potential, HSE06's valence-band top lies 0.82 eV below r²SCAN's, and its conduction-band bottom 0.40 eV above r²SCAN's, whose gap is 5.23 eV with the supercell's settings. Unless it is said below, a deep level stays put while those edges move, so its depth changes by that edge's shift.", "With r²SCAN, VASP also relaxed the states that are stable or nearly so in a larger supercell, of 252 atoms whose images lie 14.5 Å apart, and corrected them likewise. That changed their energies by −0.03 eV at +1, −0.04 eV at 0 with the hole trapped and 0.00 eV at −1. The results include those changes, while the structures and the relaxation that follows a capture are the first cell's. Any other charge takes the change of the nearest one that was repeated without a trapped carrier. Counting from the valence-band top, the first cell alone gave (0/−1) at 0.76 eV.", "At the level (0/−1) the hole is localised on a single O (one with 1 Gd, 1 Si and 1 Zr neighbours). Its energy is taken from the orbital that it empties, in the distorted cell with that orbital filled, since r²SCAN would spread it out, and moves with the valence-band top from r²SCAN to HSE06. It isn't known whether the defect can turn positive, since no starting structure put a second hole into the first one's distortion.", "At a charge of −1, it has 8 O at 2.23 to 2.39 Å, where Zr had 8 O at 2.14 to 2.27 Å. At a charge of 0 the defect has the localised hole. 71% of its orbital is on one O. The O's bond to Si, of 1.60 Å, lengthens by 0.06 Å, its bond to Zr, of 2.19 Å, lengthens by 0.17 Å, and its bond to Gd, of 2.23 Å, lengthens by 0.10 Å.", "At a charge of 0 the defect can capture an electron from the conduction-band bottom, which frees 5.65 eV. The atoms then move, by 1.8 amu^½ Å in mass-weighted distance, and give 1.02 eV to phonons, so the emission peaks at 4.62 eV. Of that relaxation, 0.32 eV is the correction for the cell's size, mostly for the ions' polarisation beyond it. The motion and its forces are only those within the cell. By the forces that set off that motion, the phonons' mean energy is 75 meV, and so the Huang–Rhys factor is 14. That makes the band 0.65 eV wide at half its height in the cold, and 0.69 eV at 300 K. The two states' parabolas cross 5.2 eV up, which is the classical barrier to capture without light. Any error in HSE06's gap passes into these energies. Stiff modes rule the phonons' mean energy, so the Huang–Rhys factor is a lower bound. This isn't the light of a transition within Gd's own d or f shells, which wasn't calculated. The electron is taken from its band's edge, though by this method it first traps itself in this crystal, by 0.57 eV, which would lower the zero-phonon line by as much. In our tests of an earlier version of this method in GaN, emission peaks were 0.15 to 0.9 eV too low, or 4 to 26% of its gap.", "By this method a hole also traps itself in the perfect crystal, by 0.32 eV, so no more than the rest of its depth binds it to the defect.", "O₂ is taken as no richer than at 1000 K and 1 bar, and all else is at 0 K. With the Fermi level less than 3.33 eV below the conduction-band bottom its energy is below zero, so it would form until it had pushed the Fermi level back.", "HSE06 often makes so wide a gap too narrow, by a few tenths of an eV or, in the widest, by over 2 eV, so levels may lie further from one edge or both than is given, and one just inside the true gap may be missed. The edges' error also passes into the formation energies of charged states, and of those with a shallow or localised carrier.", "The chemical potentials rest on energies at 0 K in r²SCAN, by our DFT code, of the elements, the host and any competing phases, each relaxed within its symmetry and searched for lower magnetic states in small cells. Those phases were picked from lists of known and predicted crystals by earlier calculations and learned potentials' estimates, so one may have been missed. Unmeasured cells that seem to be only the host with a little of the guest weren't counted.", "The formation energy depends only on the difference between the two chemical potentials, and other pairs may give the same.", "In our DFT code's runs too the 4f electrons of Gd were held in the core, which can put a potential that is counted from the metal some tenths of an eV off."], "on HSE06": ["Our DFT code then relaxed the perfect cell and three of the defect's structures in HSE06, on the same lattice. The perfect cell's atoms moved by up to 0.01 Å, which gained 0.01 eV, and the defect's structures were given the same moves beforehand. The valence-band top and the gap of 6.46 eV are HSE06's by our DFT code for the crystal's own cell, whose atoms were relaxed likewise, but on a k-mesh and with its symmetry kept. That widened the gap by 0.01 eV.", "At each structure's end our DFT code searched for a lower electronic state, with the net spin free. The atoms were held in that search, so it can miss a state that is lower only once they have moved. For the states that count it found none more than 0.03 eV lower.", "With r²SCAN, VASP also relaxed the states that are stable or nearly so in a larger supercell, of 252 atoms whose images lie 14.5 Å apart, and corrected them likewise. That changed their energies by −0.03 eV at +1, −0.04 eV at 0 and 0.00 eV at −1. HSE06 wasn't run in that cell, and its energies at those charges are given the same changes. Any other charge takes the change of the nearest one that was repeated without a trapped carrier. Where its own hole is spread and not trapped, that state takes the change of the one without it.", "As the Fermi level rises through the gap, the defect's charge goes from +1 to −1. (+1/−1) lies 0.38 eV above the valence-band top and 6.07 eV below the conduction-band bottom. It takes more than one electron at once (negative U), and there the charge 0 lies 0.10 eV higher.", "Counting from the valence-band top, the study from r²SCAN's energies, in HSE06's gap of 6.45 eV on r²SCAN's structure, has (0/−1) at 0.80 eV. That study's energy at a charge of 0 isn't plain r²SCAN's, whose self-interaction tends to spread a carrier. The trapped hole's energy is taken from its orbital, as calculated in the same structure without that carrier.", "At a charge of −1, it has 8 O at 2.25 to 2.40 Å, where Zr had 8 O at 2.14 to 2.27 Å.", "The defect's own relaxation in HSE06 gained 0.08 eV at +1, 0.01 eV at 0 and 0.02 eV at −1. With self-interaction taken out, the study in r²SCAN traps a hole 0.80 eV from the valence-band top, at a charge of 0. Methods can differ by half an eV or more on such a carrier, even on one structure.", "The following capture's numbers are only for information, and aren't settled, since one of its two states isn't counted as stable. At a charge of 0 the defect can capture an electron from the conduction-band bottom, which frees 6.18 eV. The atoms then move, by 1.8 amu^½ Å in mass-weighted distance, and give 1.04 eV to phonons, so the emission peaks at 5.14 eV. Of that relaxation, 0.32 eV is the correction for the cell's size, mostly for the ions' polarisation beyond it. The motion and its forces are only those within the cell. By the forces that set off that motion, the phonons' mean energy is 76 meV, and so the Huang–Rhys factor is 14. That makes the band 0.66 eV wide at half its height in the cold, and 0.70 eV at 300 K. The two states' parabolas cross 6.4 eV up, which is the classical barrier to capture without light. Any error in HSE06's gap passes into these energies. This capture is at the level (0/−1), 0.28 eV above the valence-band top and 6.18 eV below the conduction-band bottom. That isn't among the levels above, since the state at a charge of 0 misses being stable by 0.10 eV where it comes nearest. In that state, with one unpaired electron and 65% of the atoms' spin on one O, it has 8 O at 2.19 to 2.42 Å, where Zr had 8 O at 2.14 to 2.27 Å.", "No starting structure put a second hole into the first one's distortion, so a state with two may lie lower than any here, which would deepen its level or add one.", "HSE06 often makes so wide a gap too narrow, by a few tenths of an eV or, in the widest, by over 2 eV, so levels may lie further from one edge or both than is given, and one just inside the true gap may be missed.", "This Gd has no valence electron left to give once the defect's charge is −1, so at +1 the further holes are on the host's atoms."], "on DD-RSH-CAM": ["Our DFT code then relaxed the perfect cell and three of the defect's structures in DD-RSH-CAM, on the same lattice. The perfect cell's atoms moved by up to 0.01 Å, which gained 0.12 eV, and the defect's structures were given the same moves beforehand. The valence-band top and the gap of 8.00 eV are DD-RSH-CAM's by our DFT code for the crystal's own cell, whose atoms were relaxed likewise, but on a k-mesh and with its symmetry kept. That narrowed the gap by 0.01 eV. DD-RSH-CAM's share of exact exchange falls from 100% at short range to 26% at long range, which is the inverse of the crystal's electronic permittivity, and is half way between at 0.3 Å. Where a band edge is made of d levels whose shell isn't full, DD-RSH-CAM's gap can be far too wide: by 1 to 3 eV in the monoxides from MnO to NiO (Liu et al., 2020, J. Phys.: Condens. Matter 32, 015502). In our tests it is 0.7 eV too wide in TiO₂, whose shell is empty, and in LiCoO₂, whose cobalt has no moment, it is 6.5 eV where HSE06 gives 4.2.", "At each structure's end our DFT code searched for a lower electronic state, with the net spin free. The atoms were held in that search, so it can miss a state that is lower only once they have moved. For the states that count it found none more than 0.03 eV lower.", "With r²SCAN, VASP also relaxed the states that are stable or nearly so in a larger supercell, of 252 atoms whose images lie 14.5 Å apart, and corrected them likewise. That changed their energies by −0.03 eV at +1, −0.04 eV at 0 and 0.00 eV at −1. DD-RSH-CAM wasn't run in that cell, and its energies at those charges are given the same changes. Any other charge takes the change of the nearest one that was repeated without a trapped carrier. Where its own hole is spread and not trapped, that state takes the change of the one without it.", "As the Fermi level rises through the gap, the defect's charge goes from +1 to 0, then −1. (+1/0) lies 1.34 eV above the valence-band top and 6.66 eV below the conduction-band bottom. (0/−1) lies 1.42 eV above the valence-band top and 6.58 eV below the conduction-band bottom.", "Counting from the valence-band top, the study from r²SCAN's energies, in HSE06's gap of 6.4 eV, has (0/−1) at 0.80 eV. That puts (0/−1) 5.65 eV below HSE06's conduction-band bottom. That study's energy at a charge of 0 isn't plain r²SCAN's, whose self-interaction tends to spread a carrier. The trapped hole's energy is taken from its orbital, as calculated in the same structure without that carrier.", "At a charge of −1, it has 8 O at 2.27 to 2.40 Å, where Zr had 8 O at 2.15 to 2.26 Å. At a charge of 0, with one unpaired electron and 84% of the atoms' spin on one O, it has 8 O at 2.19 to 2.43 Å, where Zr had 8 O at 2.15 to 2.26 Å. At a charge of +1, it has 8 O at 2.17 to 2.50 Å, where Zr had 8 O at 2.15 to 2.26 Å, and one O atom has moved 1.0 Å off its site, and two O have formed a bond of 1.43 Å.", "The defect's own relaxation in DD-RSH-CAM gained 0.19 eV at +1, 0.08 eV at 0 and 0.05 eV at −1. With self-interaction taken out, the study in r²SCAN traps a hole 0.80 eV from the valence-band top, at a charge of 0. Methods can differ by half an eV or more on such a carrier, even on one structure.", "At a charge of 0 the defect can capture an electron from the conduction-band bottom, which frees 6.58 eV. The atoms then move, by 2.3 amu^½ Å in mass-weighted distance, and give 1.49 eV to phonons, so the emission peaks at 5.09 eV. Of that relaxation, 0.35 eV is the correction for the cell's size, mostly for the ions' polarisation beyond it. The motion and its forces are only those within the cell. By the forces that set off that motion, the phonons' mean energy is 77 meV, and so the Huang–Rhys factor is 19. That makes the band 0.80 eV wide at half its height in the cold, and 0.84 eV at 300 K. The two states' parabolas cross 4.3 eV up, which is the classical barrier to capture without light. Any error in DD-RSH-CAM's gap passes into these energies. Stiff modes rule the phonons' mean energy, so the Huang–Rhys factor is a lower bound. This isn't the light of a transition within Gd's own d or f shells, which wasn't calculated. This hybrid's light, as it's calculated here, wasn't checked against measurement.", "No starting structure put a second hole into the first one's distortion, so a state with two may lie lower than any here, which would deepen its level or add one.", "The charge 0 is stable by only 0.04 eV, which is within this method's error, so it may not be stable at all. In the study in r²SCAN, the last hole at a charge of +1 is bound hardly more deeply, if at all, than one that traps itself in the perfect crystal, which gains 0.32 eV with its self-interaction avoided. So it may belong or pass to the host, and that charge may not be stable.", "The search can miss holes that are trapped on separate anions, and the hybrid was given a further start for them only where its notes say so, on one choice of atoms. So a state with several holes may lie lower than any here, by some tenths of an eV or more, which would move or add levels on the valence band's side.", "This Gd has no valence electron left to give once the defect's charge is −1, so at +1 the further holes are on the host's atoms."]}, "run_times": ["HSE06 single point, with a search for lower states, in our DFT code, 2 runs (96 atoms): 385 to 394 s each on 8 vCPUs (AMD EPYC, Intel Xeon).", "HSE06 relaxation, with a search for lower states, in our DFT code, 4 runs (96 atoms): 219 to 1,218 s each on 8 vCPUs (AMD EPYC).", "HSE06 band edges of the host in our DFT code (12 atoms): 14 s on 16 vCPUs (AMD EPYC).", "HSE06 relaxation of the host's own cell in our DFT code (12 atoms): 37 s on 8 vCPUs (Intel Xeon).", "HSE06 band edges of the host in our DFT code (12 atoms): 145 s on 8 vCPUs (Intel Xeon).", "DD-RSH-CAM single point, with a search for lower states, in our DFT code, 2 runs (96 atoms): 447 to 680 s each on 8 vCPUs (AMD EPYC, Intel Xeon).", "DD-RSH-CAM relaxation, with a search for lower states, in our DFT code, 4 runs (96 atoms): 500 to 3,672 s each on 8 vCPUs (AMD EPYC, Intel Xeon).", "DD-RSH-CAM band edges of the host in our DFT code (12 atoms): 18 s on 16 vCPUs (AMD EPYC).", "DD-RSH-CAM relaxation of the host's own cell in our DFT code (12 atoms): 68 s on 8 vCPUs (AMD EPYC).", "DD-RSH-CAM band edges of the host in our DFT code (12 atoms): 216 s on 8 vCPUs (Intel Xeon).", "HSE06 single point of a reference in our DFT code, 2 runs (2 atoms): 27 to 41 s each on 8 vCPUs (AMD EPYC).", "r²SCAN single point, with a search for lower states, in our DFT code, 3 runs (96 atoms): 43 to 115 s each on 8 vCPUs (AMD EPYC, Intel Xeon).", "r²SCAN single point of a reference in our DFT code, 2 runs (2 atoms): 6 to 8 s each on 8 vCPUs (AMD EPYC)."]}